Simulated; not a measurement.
{"material": "amorphous SiO₂/largely crystalline HfO₂ with an oxide layer of Tm, at 3.6×10¹⁴ cations/cm²", "family": "thinner and thicker dipole layers between amorphous silica and largely crystalline hafnia", "design": {"dopant": "Tm", "codopant": null, "share": 50, "cations": 4}, "added_cations_1e14_per_cm2": {"Tm": 3.63}, "method": "Learned potentials made this structure. NEP89 quenched the two films, and PET-MAD relaxed them, and then, with every mass set to 25 u, melted the middle of the stack at 5000 K, held it at 3200 K for 4.5 ps, cooled it to 1400 K in 9 ps and then to 100 K, and relaxed it. r²SCAN in our DFT code at 500 eV (PAW, Γ point, dipole correction) then relaxed it for up to 12 steps, towards 0.12 eV/Å. Atoms tagged 0 stayed where the potentials put them, and those tagged 2 moved as one body. The undoped stacks' and crystalline oxides' values were calculated beforehand in our DFT code, with the same PAW files. A threshold shift is the vacuum step of a blank, which is the same stack with a layer of HfO₂, less this stack's. The learned potential is poor for open 4f shells, so it melted Lu in place of Tm, and only the DFT relaxation tells the two apart. There Tm is trivalent, with its 4f electrons held in the core, so their levels are left out of the gap. The blank's layer has as many cations as this one. What HSE06 adds to the blank is taken from a blank with eight. No cell was tested for whether bonds still join the silica to the hafnia.", "check_against_measurements": "At this dose the method failed its check. With La, Al and Y, mean shifts from the blank were 0.165 V off, where predicting no shift gives 0.166, though the three came out in the measured order. From the stack with no layer, which wasn't the check's zero, they were 0.05 V off. The measured values were interpolated or scaled from other doses, and the other elements and quantities are unchecked at this one. No measured shift was compared for Tm.", "limits": "There is no silicon channel, gate metal or fixed charge, and the layer was put at the interface by hand. The potentials have no explicit long-range electrostatics. PET-MAD's energies favour large dipoles more than r²SCAN's do, so it probably exaggerates differences between layers. The slab's free faces can set its gap. The melt's height is fixed by an assumed volume for each oxide, which the added thickness mostly repeats.", "note": "This is one small glass. Its step scatters from glass to glass by 0.6 to 1.2 V, depending on the layer, so only the mean of many is a prediction. A state's shares are as our DFT code divides it among the atoms, and another division would give other shares.", "caution": "Some of these results are doubtful; see the notes after them.", "zero_of_the_shifts": "The blank only adds HfO₂ to HfO₂, which should shift nothing, yet its vacuum step lies 0.21 ± 0.05 V from that of the stack with no layer, for an unknown cause. So the zero of these shifts is unsure by about that much, and those from the blank were mostly more negative than the measured ones. This layer's mean shift is negative from the blank and positive from the stack with no layer, so the calculation doesn't show which way it moves a threshold.", "threshold_shift_of_all_cells_V": {"mean": -0.012, "standard_error": 0.068, "cells": 128, "mean_from_the_stack_with_no_layer": 0.201}, "r2SCAN": {"vacuum_step_hafnia_less_silica_eV": -0.918, "slab_gap_eV": 3.722, "highest_filled_state_shares": {"O": 0.95, "Si": 0.0, "Hf": 0.05, "Tm": 0.0}, "lowest_empty_state_shares": {"O": 0.44, "Si": 0.0, "Hf": 0.55, "Tm": 0.01}, "threshold_shift_V": -0.473, "largest_force_left_eV_per_angstrom": 0.04, "dopants": {"Tm": {"effective_coordination_number": 4.64, "oxygen_bond_angstrom": 2.174, "share_of_its_oxygens_on_Si": 0.39, "share_of_its_oxygens_on_Hf": 0.78}}, "Si_O_Si_bridges": 43, "oxygens_on_one_Si": 10, "O_O_bonds": 0}, "structure_from_the_learned_potentials": {"cell_angstrom": [10.5, 10.5, 28.0], "elements": "O O O O O O O O O O Si O O Si O Si O Si Si Si O O Si O Si Si O O O O O O O O O Si Si Si Si O O O O Si Si Si Si O O O O O O Si O Si Si Si O Si Si O O O Si O O O O O O O O O Hf O O Hf O O O O Hf Hf O Hf Hf O O O O O O O Hf Hf Hf O O O Hf O O O O Hf O O O O O Hf Hf O O O O Hf O O O Hf Hf O O Hf Hf O O O Hf O Hf O O Hf Hf O Hf O Hf O O O Tm O O Tm O Tm O Tm O O", "tags": "1111110101100110011011001100011111101000000011001010110101000101010000002122121222221111211211111221122111122212122222112121221122222111112122111111111111", "positions_angstrom": [[2.322, 4.37, 11.439], [4.171, 8.669, 12.425], [8.81, 10.048, 10.553], [0.941, 0.313, 10.249], [10.17, 4.776, 10.939], [2.964, 1.618, 15.571], [4.453, 9.65, 6.822], [0.982, 7.237, 12.045], [8.537, 1.467, 6.374], [8.931, 6.931, 10.935], [3.923, 4.603, 11.589], [7.376, 3.233, 5.061], [0.946, 4.693, 7.063], [4.36, 1.596, 11.552], [5.486, 0.612, 10.809], [6.876, 3.673, 8.984], [5.668, 2.308, 6.586], [3.027, 0.632, 14.28], [1.503, 1.849, 10.273], [7.638, 4.477, 6.102], [7.617, 4.673, 10.048], [7.022, 2.1, 9.388], [7.037, 1.801, 5.846], [3.736, 7.984, 8.881], [9.978, 5.138, 14.286], [10.113, 10.203, 9.588], [4.227, 7.091, 6.475], [0.634, 2.072, 6.654], [2.06, 8.692, 6.956], [6.919, 9.345, 12.402], [4.764, 3.181, 11.44], [4.176, 5.694, 10.399], [8.813, 0.582, 13.132], [0.609, 2.493, 11.463], [0.072, 5.656, 15.702], [10.15, 5.696, 7.086], [9.909, 7.276, 12.209], [1.544, 3.213, 7.392], [5.978, 0.838, 9.233], [6.539, 0.26, 5.469], [0.088, 8.867, 8.788], [5.784, 6.479, 8.451], [7.687, 3.846, 7.6], [4.573, 2.698, 7.712], [5.695, 8.227, 12.349], [4.836, 6.977, 9.682], [0.469, 8.68, 7.206], [9.09, 5.178, 5.961], [5.821, 7.617, 10.819], [5.279, 3.87, 8.626], [4.273, 5.14, 13.037], [10.352, 9.984, 6.43], [2.983, 1.531, 10.751], [8.393, 9.904, 12.113], [9.738, 0.863, 8.561], [0.806, 4.053, 11.822], [5.798, 6.813, 6.844], [9.022, 5.524, 10.094], [4.536, 1.378, 8.668], [9.944, 0.983, 6.96], [3.575, 8.362, 7.292], [9.899, 1.268, 15.684], [6.461, 5.6, 6.015], [3.444, 9.658, 14.893], [6.073, 9.755, 6.685], [4.057, 1.153, 13.109], [9.519, 5.755, 8.58], [6.605, 8.215, 6.533], [3.15, 3.108, 7.051], [6.627, 10.364, 8.101], [1.504, 2.949, 8.98], [10.481, 7.232, 6.689], [4.664, 1.385, 21.122], [2.72, 0.2, 19.319], [1.162, 8.106, 22.512], [1.159, 9.36, 20.928], [4.503, 10.443, 17.311], [6.41, 5.521, 21.411], [6.854, 9.683, 17.132], [1.164, 6.634, 21.124], [6.41, 4.146, 22.882], [8.158, 9.362, 20.929], [9.911, 5.523, 21.411], [4.663, 2.854, 22.513], [2.922, 5.187, 19.164], [10.349, 1.402, 17.716], [8.559, 2.795, 15.841], [9.795, 5.618, 19.257], [8.161, 6.637, 21.121], [9.424, 8.186, 18.236], [1.277, 7.68, 17.374], [1.164, 4.108, 20.932], [6.858, 7.996, 19.075], [6.312, 0.121, 19.343], [3.043, 8.299, 16.327], [1.382, 9.17, 18.852], [3.014, 1.318, 17.574], [2.913, 1.706, 22.939], [2.911, 4.147, 22.89], [0.831, 8.547, 14.933], [10.11, 7.541, 16.244], [9.906, 1.708, 22.939], [2.913, 6.958, 22.939], [8.051, 6.639, 16.638], [6.682, 2.356, 16.013], [8.058, 6.424, 18.626], [1.566, 0.227, 13.618], [6.411, 9.398, 22.887], [8.162, 1.39, 21.113], [4.661, 6.636, 21.12], [4.676, 2.428, 18.2], [9.909, 0.272, 21.412], [4.689, 4.462, 18.548], [6.41, 6.955, 22.938], [9.911, 6.958, 22.937], [4.667, 9.361, 20.926], [4.658, 4.109, 20.93], [2.911, 0.272, 21.411], [4.985, 7.795, 16.703], [4.692, 4.865, 16.698], [1.16, 1.384, 21.128], [5.116, 8.946, 18.629], [4.663, 8.106, 22.511], [10.101, 0.042, 19.263], [2.912, 9.399, 22.88], [8.161, 2.856, 22.508], [6.204, 1.152, 17.476], [8.712, 4.155, 14.5], [8.161, 4.114, 20.926], [6.416, 1.705, 22.936], [8.16, 8.106, 22.512], [9.91, 4.149, 22.883], [6.414, 0.269, 21.411], [1.485, 2.512, 18.207], [3.231, 8.306, 18.566], [10.205, 10.22, 14.356], [8.184, 9.684, 18.796], [6.431, 5.324, 19.167], [1.161, 2.857, 22.516], [1.33, 10.444, 17.222], [2.912, 5.519, 21.416], [9.906, 9.399, 22.884], [8.906, 9.011, 15.429], [6.042, 7.398, 13.783], [4.747, 5.861, 14.844], [8.276, 1.126, 17.892], [0.576, 4.36, 13.394], [2.344, 8.279, 13.262], [9.656, 3.336, 17.394], [6.93, 8.184, 15.616], [2.995, 6.964, 14.915], [0.969, 4.51, 18.666], [9.548, 8.831, 12.669], [9.39, 6.447, 13.522]]}, "structure_after_r2SCAN": {"cell_angstrom": [10.5, 10.5, 28.0], "elements": "O O O O O O O O O O Si O O Si O Si O Si Si Si O O Si O Si Si O O O O O O O O O Si Si Si Si O O O O Si Si Si Si O O O O O O Si O Si Si Si O Si Si O O O Si O O O O O O O O O Hf O O Hf O O O O Hf Hf O Hf Hf O O O O O O O Hf Hf Hf O O O Hf O O O O Hf O O O O O Hf Hf O O O O Hf O O O Hf Hf O O Hf Hf O O O Hf O Hf O O Hf Hf O Hf O Hf O O O Tm O O Tm O Tm O Tm O O", "tags": "1111110101100110011011001100011111101000000011001010110101000101010000002122121222221111211211111221122111122212122222112121221122222111112122111111111111", "positions_angstrom": [[2.342, 4.433, 11.244], [4.194, 8.852, 12.195], [8.695, 10.025, 10.434], [0.842, 0.327, 10.32], [10.169, 4.759, 10.91], [2.84, 1.843, 15.287], [4.453, 9.65, 6.822], [0.984, 7.351, 11.818], [8.537, 1.467, 6.374], [8.887, 6.892, 10.996], [3.94, 4.584, 11.486], [7.376, 3.233, 5.061], [0.946, 4.693, 7.063], [4.37, 1.614, 11.433], [5.51, 0.588, 10.788], [6.876, 3.673, 8.984], [5.668, 2.308, 6.586], [3.005, 0.804, 14.074], [1.483, 1.843, 10.28], [7.638, 4.477, 6.102], [7.611, 4.672, 10.049], [7.022, 2.099, 9.38], [7.037, 1.801, 5.846], [3.736, 7.984, 8.881], [10.117, 5.252, 14.239], [10.071, 10.192, 9.575], [4.227, 7.091, 6.475], [0.634, 2.072, 6.654], [2.06, 8.692, 6.956], [6.937, 9.435, 12.459], [4.756, 3.18, 11.195], [4.273, 5.79, 10.453], [8.827, 0.739, 12.929], [0.68, 2.537, 11.506], [0.16, 5.716, 15.707], [10.15, 5.696, 7.086], [9.943, 7.391, 12.142], [1.544, 3.213, 7.392], [5.978, 0.838, 9.233], [6.539, 0.26, 5.469], [0.088, 8.867, 8.788], [5.784, 6.479, 8.451], [7.687, 3.846, 7.6], [4.573, 2.698, 7.712], [5.697, 8.35, 12.19], [4.873, 7.04, 9.658], [0.469, 8.68, 7.206], [9.09, 5.178, 5.961], [5.913, 7.777, 10.676], [5.279, 3.87, 8.626], [4.256, 4.928, 12.988], [10.352, 9.984, 6.43], [2.962, 1.436, 10.698], [8.382, 9.995, 12.019], [9.738, 0.863, 8.561], [0.868, 4.118, 11.76], [5.798, 6.813, 6.844], [9.014, 5.519, 10.095], [4.536, 1.378, 8.668], [9.944, 0.983, 6.96], [3.575, 8.362, 7.292], [9.911, 1.581, 15.374], [6.461, 5.6, 6.015], [3.417, 9.834, 14.665], [6.073, 9.755, 6.685], [4.134, 1.294, 13.007], [9.519, 5.755, 8.58], [6.605, 8.215, 6.533], [3.15, 3.108, 7.051], [6.627, 10.364, 8.101], [1.504, 2.949, 8.98], [10.481, 7.232, 6.689], [4.544, 1.655, 20.729], [2.538, 0.483, 18.946], [1.042, 8.376, 22.119], [1.04, 9.63, 20.536], [4.386, 10.73, 16.988], [6.291, 5.791, 21.019], [6.724, 9.97, 16.734], [1.044, 6.904, 20.731], [6.29, 4.417, 22.489], [8.038, 9.632, 20.536], [9.792, 5.793, 21.019], [4.544, 3.124, 22.121], [2.778, 5.499, 18.816], [10.267, 1.752, 17.419], [8.413, 2.95, 15.52], [9.697, 5.919, 18.841], [8.041, 6.907, 20.729], [9.389, 8.505, 17.863], [1.175, 7.751, 17.113], [1.045, 4.378, 20.539], [6.79, 8.29, 18.664], [6.223, 0.398, 18.951], [2.922, 8.442, 16.017], [1.199, 9.408, 18.473], [2.895, 1.611, 17.29], [2.794, 1.977, 22.546], [2.792, 4.418, 22.497], [0.858, 8.767, 14.738], [10.028, 7.742, 15.928], [9.787, 1.978, 22.546], [2.794, 7.228, 22.547], [7.99, 6.91, 16.28], [6.498, 2.632, 15.62], [7.934, 6.68, 18.279], [1.592, 0.372, 13.328], [6.291, 9.668, 22.494], [8.042, 1.66, 20.72], [4.542, 6.906, 20.727], [4.562, 2.686, 17.903], [9.79, 0.542, 21.02], [4.523, 4.701, 18.307], [6.291, 7.226, 22.546], [9.792, 7.228, 22.545], [4.548, 9.631, 20.534], [4.539, 4.379, 20.538], [2.792, 0.542, 21.019], [4.914, 8.018, 16.369], [4.38, 5.072, 16.463], [1.041, 1.655, 20.736], [5.013, 9.212, 18.238], [4.544, 8.376, 22.119], [9.956, 0.354, 18.896], [2.792, 9.669, 22.488], [8.042, 3.126, 22.115], [6.056, 1.431, 17.104], [8.788, 4.35, 14.251], [8.042, 4.384, 20.533], [6.296, 1.975, 22.544], [8.041, 8.376, 22.12], [9.79, 4.42, 22.49], [6.294, 0.539, 21.018], [1.388, 2.922, 17.73], [3.101, 8.636, 18.174], [10.244, 10.478, 14.185], [8.077, 9.979, 18.384], [6.302, 5.603, 18.776], [1.042, 3.128, 22.123], [1.157, 10.697, 16.877], [2.793, 5.79, 21.024], [9.787, 9.669, 22.491], [8.893, 9.29, 15.177], [5.974, 7.42, 13.531], [4.662, 5.987, 14.632], [8.162, 1.404, 17.411], [0.73, 4.535, 13.325], [2.31, 8.553, 12.96], [9.44, 3.618, 17.054], [6.864, 8.473, 15.248], [2.933, 7.147, 14.55], [0.854, 5.042, 17.882], [9.578, 8.955, 12.529], [9.632, 6.701, 13.624]]}, "notes_on_the_results": {"known_limit": "Where our DFT code holds a lanthanide's 4f shell in the core, it uses pslibrary's PAW files with an added f projector. That projector was set by agreement with VASP, so a repeat in VASP isn't wholly independent. "}, "run_times": ["melt and quench of 2 cells with the learned potential PET-MAD, 64 runs (154 atoms): 1,906 to 5,126 s each on 4 vCPUs (AMD EPYC, Intel Xeon).", "r²SCAN relaxation in our DFT code, 128 runs (154 atoms): 114 to 823 s each on 16 vCPUs (AMD EPYC, Intel Xeon).", "HSE06 single point in our DFT code, 4 runs (154 atoms): 477 to 564 s each on 16 vCPUs (AMD EPYC)."]}